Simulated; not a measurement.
{"formula": "NdVO4", "space_group": "I4_1/amd", "property": "the optical frequencies, with the atoms that move in each", "method": {"name": "lattice dynamics at Γ, starting from the crystal as relaxed in rVV10", "program": "VASP 6.6.1", "run_in": "rVV10", "as_run": ["VASP calculated the vibrations at Γ from displacements in rVV10, for the relaxed crystal."], "in_general": "The harmonic frequencies at the zone centre of the primitive cell are calculated in the ground state's own method and magnetic order, for a metal or an insulator. They leave out the longitudinal shift, anharmonicity and the rest of the zone, so they can't show that a crystal is stable. Against 15 or more crystals' measurements, r²SCAN's and HSE06's highest frequency was typically 2 or 3% off, more if soft. Our DFT code gives the force constants, or VASP the forces on displaced atoms, from which our own scripts take them. The scripts impose the crystal's symmetry and the acoustic sum rule, and find the modes.", "caveats": ["Our PAW files hold the 4f electrons of Nd in the core, as those of a trivalent ion, so its 4f moments and levels are left out unless a method treats that shell by name."]}, "notes": ["VASP calculated the vibrations at Γ from displacements in rVV10, for the relaxed crystal."], "values": {"lowest_optical_vibration_at_Γ_in_cm⁻¹": 72, "highest_vibration_at_Γ_without_the_longitudinal_shift_in_cm⁻¹": 859}, "structure": {"origin_choice": 2, "cell": {"a": 7.408, "c": 6.511}, "sites": [["Nd", "4a", 0, 0.75, 0.125], ["V", "4b", 0, 0.25, 0.375], ["O", "16h", 0, 0.0695, 0.2061]], "relaxed_in": "rVV10", "starting_structure": "a measured one from the Crystallography Open Database"}, "notes_on_the_results": {"notes": ["Optical vibrations at Γ in cm⁻¹, each with the element that has the largest share of its kinetic energy: 72 (100% O), 111 (×2, 55% Nd), 124 (87% Nd), 151 (×2, 60% O), 151 (100% O), 165 (×2, 40% O), 217 (45% O), 241 (50% O), 241 (×2, 60% O), 254 (100% O), 258 (×2, 90% O), 295 (×2, 77% O), 321 (100% O), 363 (×2, 88% O), 370 (100% O), 433 (67% O), 434 (100% O), 460 (77% O), 757 (×2, 68% O), 783 (63% O), 788 (67% O), 794 (×2, 69% O), 849 (100% O), 859 (100% O). In a polar crystal these are the transverse frequencies.", "Each element's frequency in cm⁻¹, if one of its atoms moved in every primitive cell, all in step, with the other atoms held, as a root mean square over sites and directions: Nd 144, V 491 and O 474. The root mean square of all the frequencies at Γ, with the three acoustic ones as zero, is 439 cm⁻¹."]}, "run_times": {"this_calculation": ["VASP, rVV10 forces in one displaced cell for Γ phonons, 8 runs (12 atoms, 5×5×5 k-mesh): 1.8 to 5.0 min each on 16 vCPUs, summing to 25 min."]}}